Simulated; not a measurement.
{"formula": "SrRh4Si4", "space_group": "P4_2/nmc", "property": "Bader charges", "method": {"name": "r²SCAN, with Bader's analysis of the density", "program": "our DFT code", "known_error": "In our tests on over 100 crystals, our DFT code's and VASP's mean charges of an element differed by 0.01 e in the median, and by about 0.3 e at most, in perchlorates, where our DFT code's match a calculation with all the electrons."}, "notes": ["A Bader charge is not an oxidation state: in a salt it's usually smaller, and in an alloy it also counts how the atoms share the space.", "Our own script averages the atoms' charges, and gives any maximum of the density on a bond between two like atoms of a non-metal or metalloid to those atoms.", "Electrons between the atoms, as in an electride, count as an atom's unless the density has a maximum there."], "structure": {"origin_choice": 2, "cell": {"a": 5.947, "c": 8.081}, "sites": [["Sr", "2a", 0.75, 0.25, 0.75], ["Rh", "8g", 0.25, 0.0109, 0.6227], ["Si", "8g", 0.25, 0.0502, 0.9206]], "relaxed_in": "r²SCAN", "starting_structure": "a calculated one from the Alexandria database"}, "values": {"mean_charges_e": {"Sr": 1.41, "Rh": -0.89, "Si": 0.54}, "mean_basin_volumes_Å3": {"Sr": 16.9, "Rh": 18.8, "Si": 12.7}}, "ground_state": {"method": "r²SCAN", "program": "our DFT code", "energy_above_hull_meV_per_atom": 96, "magnetic_order": "none"}, "run_times": {"this_property": ["Our DFT code, r²SCAN single point with Bader charges (18 atoms, 294 k-points): 61 s on 4 vCPUs (Intel Xeon)."]}}